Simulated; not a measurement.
{"formula": "CsSbSe2", "space_group": "P2_1/c", "property": "Mössbauer parameters", "of": {"nucleus": "121Sb"}, "method": {"name": "r²SCAN+rVV10", "program": "dft", "known_error": "In our tests its isomer shifts missed 16 measured ones by 0.5 mm/s on average, and its quadrupole couplings missed 83 measured ones of various elements, three of them Sb's, by 10% in the median."}, "notes": ["The parameters are for atoms at rest. Velocities are for the γ ray of 37.13 keV. The coupling is eQVzz, for the ground level's tabulated quadrupole moment Q of −543 mb (Stone, IAEA, INDC(NDS)-0833, 2021).", "The isomer shift is against InSb, from the density at the nucleus by a straight line that is fitted to the measured shifts of 16 sites. In our tests that line put InSb itself at +0.47 mm/s, and not at zero. How well it ranks similar crystals hasn't been tested.", "Spin–orbit coupling is left out, which can move the gradients at and beside Sb. In our tests it moved some heavy elements' by next to nothing, and Bi's in Bi₂Se₃ by over half.", "The remaining notes are on the crystal's structure and ground state.", "A measured crystal that otherwise matches it is reported with a distortion to a lower symmetry, which the calculated one lacks.", "The gap in r²SCAN+rVV10 is typically 20 to 30% too narrow, by our tests."], "values": {"sites": {"Sb": {"isomer_shift_mm_per_s": -4.29, "quadrupole_coupling_mm_per_s": 9.98, "Vzz_1e21_V_per_m2": -22.8, "asymmetry": 0.73, "Vzz_axis": "at 47° to its shortest bond (to Se)"}}}, "structure": {"cell": {"a": 7.569, "b": 10.193, "c": 7.477, "beta": 102.74}, "sites": [["Cs", "4e", 0.1655, 0.5614, 0.2881], ["Sb", "4e", 0.4096, 0.1692, 0.369], ["Se", "4e", 0.1725, 0.2477, 0.5453], ["Se", "4e", 0.3233, 0.5699, 0.7964]], "relaxed_in": "r²SCAN+rVV10", "starting_structure": "a measured one from the Crystallography Open Database"}, "ground_state": {"method": "r²SCAN+rVV10", "program": "dft", "energy_above_hull_meV_per_atom": 0, "magnetic_order": "none"}, "notes_on_the_results": {"notes": ["By Löwdin's projections, Sb's valence shell holds 1.78 s and 2.58 p electrons, of which the p orbital along the axis of Vzz holds 0.99 electrons, and the two across it 0.79 each on average. These counts move charge from anions to cations, so they compare only between sites with like neighbours, and to about 0.03 electron. In our tests an imbalance of under 0.2 electron followed the gradient poorly. In a few test crystals an s electron was worth about −19 mm/s of shift, and a p electron +1.", "The remaining notes are on the crystal's structure and ground state.", "The crystal's relaxation began in space group P2_1/c with 32 atoms in the primitive cell, and ended within 0.03 Å of a smaller cell in that group."]}, "run_times": {"this_property": ["r²SCAN+rVV10 single point with electric field gradients (16 atoms, 72 k-points): 21 s on 16 vCPUs (Intel Xeon).", "r²SCAN+rVV10 single point (16 atoms, 72 k-points): 15 s on 16 vCPUs (AMD EPYC).", "Together these used 9.6 vCPU-minutes."]}}